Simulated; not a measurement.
{"formula": "MnInO3", "space_group": "P6_3cm", "property": "magnetic ordering temperature, exchange couplings and magnons", "method": {"name": "r²SCAN linear response, with a classical Monte Carlo", "program": "The DFT code and UppASD 6.0.2"}, "notes": ["These values belong to the calculated collinear order, which may well not be the real one, and another order would have others.", "The spins are turned slightly, with all the electrons free to relax, and the energy is mapped on E = −Σ J e·e over pairs of unit vectors, so a positive J favours parallel spins.", "The response leaves out the U with which the crystal was relaxed.", "The model leaves out anisotropy, which can hold a collinear order against a small gain.", "The Curie–Weiss temperature is much rougher than an ordering temperature, and can have the wrong sign where couplings compete.", "A coupling's neighbours are the number of such pairs that an atom of its first site has, on average.", "With the same couplings, quantum spins S would have mean-field and Curie–Weiss temperatures (S + 1)/S times as large as these classical ones.", "The remaining notes are on the crystal's structure and ground state.", "In our tests on oxides, the gap in r²SCAN with a U missed measured ones by 0.5 eV on average, and was about as often too wide as too narrow.", "r²SCAN+U can choose the wrong magnetic order, or give one to a crystal that really has none."], "caution": "Some of these results are doubtful; see the notes after them.", "structure": {"cell": {"a": 5.912, "c": 11.479}, "sites": [["Mn", "6c", 0.3347, 0, 0], ["In", "2a", 0, 0, 0.2281], ["In", "4b", "1/3", "2/3", 0.2633], ["O", "2a", 0, 0, 0.0259], ["O", "4b", "1/3", "2/3", 0.4832], ["O", "6c", 0.3098, 0, 0.8348], ["O", "6c", 0.3589, 0, 0.1646]], "relaxed_in": "r²SCAN+U (U = 1.7 eV on Mn)", "starting_structure": "a calculated one from the Materials Project"}, "values": {"curie_temperature_K": null, "mean_field_temperature_K": null, "curie_weiss_temperature_K": -370, "model_keeps_the_order": false, "magnon_bandwidth_meV": null, "mean_spins_with_what_they_induce_μB": {"Mn": 3.84}, "chief_couplings": [{"pair": "Mn–Mn", "distance_Å": 3.41, "neighbours": 4, "spins": "67% opposed", "J_meV": -18.5}, {"pair": "Mn–Mn", "distance_Å": 3.43, "neighbours": 2, "spins": "67% opposed", "J_meV": -18.1}, {"pair": "Mn–Mn", "distance_Å": 5.91, "neighbours": 2, "spins": "parallel", "J_meV": 1.7}, {"pair": "Mn–Mn", "distance_Å": 5.91, "neighbours": 4, "spins": "parallel", "J_meV": 1.0}, {"pair": "Mn–Mn", "distance_Å": 6.07, "neighbours": 6, "spins": "44% opposed", "J_meV": 0.26}, {"pair": "Mn–Mn", "distance_Å": 6.81, "neighbours": 2, "spins": "67% opposed", "J_meV": 1.0}, {"pair": "Mn–Mn", "distance_Å": 6.83, "neighbours": 4, "spins": "67% opposed", "J_meV": 1.0}]}, "measured": ["The measured magnetic order is antiferromagnetic, with a magnetic cell doubled along c, at 1.5 K, by neutron diffraction, on a powder (Fabrèges et al., arXiv:1105.3640, 2011).", "The measured Néel temperature is about 118 K, by heat capacity, on single crystals (Yu et al., arXiv:1406.4405, 2014).", "A real order can be non-collinear, or repeat over a longer distance than any of the few arrangements that are calculated."], "ground_state": {"method": "r²SCAN+U", "program": "dft", "energy_above_hull_meV_per_atom": 0, "magnetic_order": "ferrimagnetic", "kind_of_order_is_decided_in_this_method": false}, "notes_on_the_results": {"notes": ["In this calculation it is an insulator.", "All of one atom's couplings add up to: Mn +41.6 meV. In such a sum each counts as positive where it favours this order. The model fades them out between 7 and 14 Å, and each sum is of the faded ones, though the chief couplings are given whole. In the model, parallel spins lie 69 meV per spin above this order, with the structure held.", "Cooled in UppASD, the model ends in a spiral or canted state, 8.6 meV per spin below this order. That gain is 29.0% of the cooled state's energy. In that state the Mn–Mn pairs at 3.41 Å that are parallel in this order have a mean cosine of −0.50, and the Mn–Mn pairs at 3.41 Å that are opposed in this order have a mean cosine of −0.50.", "In a classical Monte Carlo (UppASD) the cooled state orders at 77 K, against 230 K in mean field. Since that state isn't the collinear order that was calculated, neither of its temperatures is given as a value. Couplings from small turns may not hold so far from the calculated order, so they suggest only that turning some spins would lower it. In one direction its order has next to no stiffness, since its layers or chains are hardly coupled or since couplings cancel, and a lone layer or chain of such spins never quite orders. So the Monte Carlo's figure is only an estimate: the temperature at which the order spreads across the finite sample that was simulated, or across one of its layers. Whether and where the real crystal orders would depend on its anisotropy and on quantum fluctuations, which are left out. In a ferrimagnet the Curie–Weiss temperature describes only the susceptibility far above the transition, and says little about the transition itself.", "The response is on a k-mesh of 108 points, with a smearing of 0.05 eV.", "For Cr, Mn, Fe and Ni, r²SCAN's couplings are usually too strong (judging by Alaei et al., arXiv:2504.15764). Classical spins order too low, which partly hides that in the temperature.", "The remaining notes are on the crystal's structure and ground state.", "The magnetic order is undecided, since the lowest states are too close to rank with confidence."]}, "run_times": {"this_property": ["r²SCAN single point (30 atoms, 48 k-points, spin-polarised, light settings): 30 s on 16 vCPUs (AMD EPYC).", "r²SCAN single point with exchange couplings (30 atoms, 108 k-points, spin-polarised): 18 min on 16 vCPUs (Intel Xeon).", "UppASD, classical Heisenberg Monte Carlo temperature scan with the model's ground state (6 spins and 582 couplings per cell, supercells of some thousands of spins): 7.1 min on 2 vCPUs (AMD EPYC).", "Together these used 5.1 vCPU-hours."]}}